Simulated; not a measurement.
{"formula": "CaThBr6", "space_group": "C2/m", "property": "effective masses", "method": {"name": "r²SCAN+rVV10 without spin–orbit coupling or phonons, as the bare bands' conductivity masses, averaged over each edge's carriers at 300 K", "program": "The DFT code and BoltzTraP2 26.3.1"}, "notes": ["A carrier's mass is the harmonic mean over directions.", "The distance to the next band is the least at one k-point, among the states within 0.1 eV of the edge.", "A density-of-states mass gives the effective density of states at 300 K, and can lie under the conductivity mass where a band isn't parabolic.", "In reality an actinide's 5f bands are much changed by spin–orbit coupling and by correlation, which are left out, so the figures for any edge that is made of them are only a rough guide.", "Coordinates of k are in the reciprocal axes of the conventional cell.", "The remaining notes are on the crystal's structure and ground state.", "The gap of a halide in r²SCAN+rVV10 is typically 25 to 35% too narrow, by our tests.", "With spin–orbit coupling a gap in r²SCAN+rVV10 is usually too narrow, so it needn't be nearer the real one than the gap without."], "caution": "Some of these results are doubtful; see the notes after them.", "values": {"electron_mass_mₑ": 23, "electron_masses_by_direction_mₑ": {"along b": 16, "at 10° from [101]": 21, "at 10° from [10−1]": 48}, "electron_mass_within_layers_mₑ": 29, "electron_density_of_states_mass_mₑ": 16, "effective_density_of_conduction_states_at_300_K_per_cm3": 1.6e+21, "conduction_bottom_at": "zone-boundary point k = (0, 1, 0.5)", "distance_to_the_next_conduction_band_eV": 0.0, "hole_mass_mₑ": 2.9, "hole_masses_by_direction_mₑ": {"along [10−1]": 1.7, "along [101]": 4.0, "along b": 6.1}, "hole_mass_within_layers_mₑ": 2.4, "hole_density_of_states_mass_mₑ": 4.4, "effective_density_of_valence_states_at_300_K_per_cm3": 2.4e+20, "valence_top_at": "near k = (0.61, 0, −0.61)", "distance_to_the_next_valence_band_eV": 0.06}, "structure": {"cell": {"a": 7.097, "b": 11.73, "c": 7.089, "beta": 107.04}, "sites": [["Ca", "2a", 0, 0, 0], ["Th", "2d", 0, 0.5, 0.5], ["Br", "4i", 0.249, 0, 0.7438], ["Br", "8j", 0.2449, 0.3342, 0.7496]], "relaxed_in": "r²SCAN+rVV10", "starting_structure": "a calculated one from the Alexandria database"}, "ground_state": {"method": "r²SCAN+rVV10", "program": "dft", "energy_above_hull_meV_per_atom": 53, "magnetic_order": "none"}, "notes_on_the_results": {"notes": ["HSE06 puts the conduction bottom at zone-boundary point k = (0, 1, 0), so the electrons' masses may differ from these.", "The remaining notes are on the crystal's structure and ground state.", "Another structure of this formula, one from the Materials Project in space group Pmma, lies 10 meV per atom below the crystal."], "on_the_method": {"known_error": "We have no test on bands as narrow as its electrons', whose masses depend strongly on the functional, and whose real carriers often hop as small polarons."}}, "run_times": {"this_property": ["r²SCAN+rVV10 single point with band energies, 5 runs (8 atoms, 32 k-points): from 10 s (bands at 320 k-points) to 19 s (bands at 293 k-points) on 16 vCPUs (Intel Xeon), summing to 66 s.", "r²SCAN+rVV10 single point with band energies (8 atoms, 32 k-points, bands at 1 k-point): 8 s on 4 vCPUs (Intel Xeon).", "BoltzTraP2, band interpolation and Boltzmann transport (8 atoms, 14 bands, 575 irreducible k-points): 8 s on 4 vCPUs (Intel Xeon).", "Together these used 19 vCPU-minutes."]}}